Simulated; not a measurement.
{"formula": "CsRb2KBr4", "space_group": "P2/m", "property": "electric field gradients and quadrupole couplings", "method": {"name": "r²SCAN+rVV10", "program": "dft", "known_error": "In our tests on 74 crystals, 83 quadrupole couplings of various elements lay typically 10% from the measured ones, and within 25% four times in five, though small ones can be far off."}, "notes": ["The gradients are for atoms at rest. Vzz is the tensor's principal value of largest size. A coupling is the size of eQVzz/h, for the isotope's tabulated quadrupole moment Q (Stone, IAEA, INDC(NDS)-0833, 2021). A site's number counts its element's sites in the structure's order.", "The remaining notes are on the crystal's structure and ground state.", "The gap of a halide in r²SCAN+rVV10 is typically 25 to 35% too narrow, by our tests."], "structure": {"cell": {"a": 8.413, "b": 4.856, "c": 8.457, "beta": 109.36}, "sites": [["Cs", "1a", 0, 0, 0], ["Rb", "1e", 0.5, 0.5, 0], ["Rb", "1g", 0.5, 0, 0.5], ["K", "1f", 0, 0.5, 0.5], ["Br", "2m", 0.247, 0, 0.7367], ["Br", "2n", 0.2564, 0.5, 0.2655]], "relaxed_in": "r²SCAN+rVV10", "starting_structure": "a calculated one from the Alexandria database"}, "values": {"sites": {"Cs": {"Vzz_1e21_V_per_m2": -2.16, "asymmetry": 0.23, "isotope": "133Cs", "quadrupole_coupling_size_MHz": 0.179, "highest_NQR_line_MHz": 0.038}, "Rb1": {"Vzz_1e21_V_per_m2": -0.99, "asymmetry": 0.24, "isotope": "87Rb", "quadrupole_coupling_size_MHz": 3.18, "highest_NQR_line_MHz": 1.61}, "Rb2": {"Vzz_1e21_V_per_m2": 0.86, "asymmetry": 0.28, "isotope": "87Rb", "quadrupole_coupling_size_MHz": 2.77, "highest_NQR_line_MHz": 1.4}, "K": {"Vzz_1e21_V_per_m2": 0.31, "asymmetry": 0.33, "isotope": "39K", "quadrupole_coupling_size_MHz": 0.449, "highest_NQR_line_MHz": 0.229}, "Br1": {"Vzz_1e21_V_per_m2": -2.96, "asymmetry": 0.02, "Vzz_axis": "along its bonds to Cs and Rb", "isotope": "79Br", "quadrupole_coupling_size_MHz": 22.1, "highest_NQR_line_MHz": 11.0}, "Br2": {"Vzz_1e21_V_per_m2": 2.98, "asymmetry": 0.04, "Vzz_axis": "along its bonds to K and Rb", "isotope": "79Br", "quadrupole_coupling_size_MHz": 22.2, "highest_NQR_line_MHz": 11.1}}}, "ground_state": {"method": "r²SCAN+rVV10", "program": "dft", "energy_above_hull_meV_per_atom": 26, "magnetic_order": "none"}, "notes_on_the_results": {"notes": ["By Löwdin's projections, Br1's p orbital along the axis of Vzz holds 1.89 electrons, and the two across it 1.92 each on average; Br2's p orbital along the axis of Vzz holds 1.90 electrons, and the two across it 1.88 each on average. These counts move charge from anions to cations, so they compare only between sites with like neighbours, and to about 0.03 electron. In our tests an imbalance of under 0.2 electron followed the gradient poorly."]}, "run_times": {"this_property": ["r²SCAN+rVV10 single point with electric field gradients (8 atoms, 120 k-points): 28 s on 4 vCPUs (Intel Xeon).", "r²SCAN+rVV10 single point (8 atoms, 120 k-points): 31 s on 4 vCPUs (Intel Xeon).", "Together these used 3.9 vCPU-minutes."]}}